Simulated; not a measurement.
{"material": "ZrO2 with Sr on 3.12% of the cation sites and compensating vacancies on 1.56% of the O sites, as a (111) film at +3% biaxial strain", "wanted": "its permittivity, stiffness and piezoelectric constants", "series": ["Fluorite oxides with 1 Sr on cation sites and 1 anion vacancy, in a cell of 32 formula units, as a (111) film at +3% strain: the host changes", "ZrO2 with 1 Sr on cation sites and 1 anion vacancy, in a cell of 32 formula units, as a (111) film: the strain changes", "ZrO2 with 1 X on cation sites and 1 anion vacancy, in a cell of 32 formula units, as a (111) film at +3% strain: the element X changes"], "method": "Plane-wave PAW DFT in our DFT code, at 0 K, in a neutral periodic cell of 32 formula units, Zr31SrO63, with a smooth cutoff centred at 570 eV (510 in HSE06). Structures were searched with the learned potential PET-MAD, and relaxed on the forces of r²SCAN+rVV10. The cations are in one fixed quasi-random arrangement. Vacancies and guest anions are on the lowest sites that a search of each stress-free phase found. The search for the tetragonal phase leans against forms in which Hf and Zr lose their eighth bond, so such a form can lie lower. The film is a bulk cell with no surfaces, whose plane is held at this strain from the same composition's stress-free polar phase (positive is tensile). It can stretch and shear out of that plane. The other phases are clamped to that plane, each in the lowest of the orientations that fit it best. One that wasn't found may last in an orientation that fits less well. Values in r²SCAN, PBEsol and LDA are each relaxed again in that functional, on its own lattice. Gaps are between the last filled and the first empty level on four k-points that include Γ, after a search for lower electronic states, and HSE06's are on the r²SCAN+rVV10 structures. Optical permittivities and Born charges are by perturbation theory, on k-points that our DFT code refines. The ions' harmonic response, the stiffness and the Berry phases are by finite differences on the k-point (¼, ¼, ¼).", "definitions": "Permittivities are relative and at fixed strain, stiffnesses are at fixed field, and piezoelectric constants are the proper ones. All are those of one domain, with no part from moving walls, hopping defects or a change of phase. Axes 1, 2 and 3 are x, y and z, which lie along or near each cell's a, b and c. In the polar phase a is the long axis, and c points along the polarisation as counted from the fluorite structure. The tetragonal phase has a cell like the fluorite's, and its fourfold axis is that of its largest shift, which is usually a. d33f is along the normal of the film, with the plane across it clamped. A mean is a third of the trace. Stiffnesses are the slopes of the stress in the strained state, and C13 is that of σ3. The effective polar frequency is that at which one vibration with all the Born charges' strength would give the ions' part of the permittivity. The shifts are means along axis 3, for a field or a strain along it, and linearity is tested only there. Coordinations are Hoppe's effective ones.", "known_errors": ["Mean errors of r²SCAN+rVV10 against measurements at room temperature, with marks that were set beforehand: monoclinic and polar fluorites' static permittivity, 17% on 4 values (mark 25%); bulk yttria-stabilised zirconia's static permittivity, 21% on 4 values (mark 20%) and 44% on 1 change with doping, which misses; doped tetragonal and cubic films' static permittivity, 41% on 6 values (mark 25%), which misses; yttria-stabilised zirconia's optical permittivity, 9% on 1 value (mark 10%).", "For HfO2 and its alloys alone, the sizes were off by these amounts: static permittivity −31 to +145% (8 values).", "For ZrO2 and its alloys alone, the sizes were off by these amounts: static permittivity −11 to +27% (6 values); optical permittivity +9% (1 value).", "Laboratories differ by up to about half on these permittivities. Stiffnesses, piezoelectric constants, strained films and uncompensated vacancies weren't checked against measurements.", "Against denser k-meshes, in one or two doped cells, the semilocal permittivities, stiffnesses and e33 moved by 0.2% at most, and the shears' e by under 2%, but the one k-point splits tetragonal HfO2's two equal principal values by up to 6%.", "In 16 polar cells VASP, along our DFT code's patterns of shifts, differed on average by 2.9% in the ions' part of ε33, 3.7% in e33 and 0.6% in C33.", "In 3 doped hafnias, the standard deviation between two or three quasi-random arrangements was 0 to 2% in the monoclinic phase's mean static permittivity, 1 to 5% in the polar one's, 18 to 39% in the tetragonal one's and 7 to 43% in e33.", "In 5 doped zirconias, the standard deviation between two or three quasi-random arrangements was 0 to 1% in the monoclinic phase's mean static permittivity, 1 to 10% in the polar one's, 2 to 7% in the tetragonal one's and 3 to 32% in e33."], "doubts": ["Some of these results are doubtful; see the notes after them."], "phases": {"polar orthorhombic (Pca2₁)": {"mean_static_permittivity": {"r²SCAN+rVV10": 33.4, "r²SCAN": 35.1, "PBEsol": 35.4, "LDA": 34.1}, "static_permittivity_normal_to_the_film": {"r²SCAN+rVV10": 35.9, "r²SCAN": 37.4, "PBEsol": 38.3, "LDA": 37.1}, "static_permittivity_11_22_33": {"r²SCAN+rVV10": [23.7, 33.1, 43.4], "r²SCAN": [24.0, 35.0, 46.3], "PBEsol": [25.6, 35.6, 44.9], "LDA": [23.7, 33.4, 45.3]}, "mean_optical_permittivity": {"r²SCAN+rVV10": 4.97, "r²SCAN": 4.93, "PBEsol": 5.42, "LDA": 5.41}, "e33_C_per_m2": {"r²SCAN+rVV10": -1.53, "r²SCAN": -1.68, "PBEsol": -1.46, "LDA": -1.43}, "e31_C_per_m2": {"r²SCAN+rVV10": -2.24, "r²SCAN": -3.18, "PBEsol": -1.98, "LDA": -1.0}, "e32_C_per_m2": {"r²SCAN+rVV10": -2.85, "r²SCAN": -3.14, "PBEsol": -2.73, "LDA": -2.34}, "e15_C_per_m2": {"r²SCAN+rVV10": -0.22, "r²SCAN": -0.32, "PBEsol": -0.2, "LDA": -0.09}, "e24_C_per_m2": {"r²SCAN+rVV10": 1.01, "r²SCAN": 0.92, "PBEsol": 1.09, "LDA": 1.21}, "d33f_pm_per_V": {"r²SCAN+rVV10": 10.04, "r²SCAN": 11.37, "PBEsol": 12.68, "LDA": 12.22}, "C11_C22_C33_GPa": {"r²SCAN+rVV10": [227, 341, 354], "r²SCAN": [175, 329, 342], "PBEsol": [218, 330, 340], "LDA": [283, 364, 370]}, "C23_C13_C12_GPa": {"r²SCAN+rVV10": [104, 61, 85], "r²SCAN": [96, 36, 60], "PBEsol": [102, 62, 86], "LDA": [118, 91, 114]}, "C44_C55_C66_GPa": {"r²SCAN+rVV10": [59, 26, 62], "r²SCAN": [53, 8, 55], "PBEsol": [53, 22, 58], "LDA": [62, 30, 66]}, "gap_eV": {"r²SCAN+rVV10": 4.02, "r²SCAN": 4.06, "PBEsol": 3.57, "LDA": 3.6, "HSE06": 5.13}, "lattice_constants_A": {"r²SCAN+rVV10": [5.341, 5.131, 5.152], "r²SCAN": [5.361, 5.143, 5.164], "PBEsol": [5.325, 5.121, 5.138], "LDA": [5.268, 5.087, 5.098]}, "what_explains_them_in_r²SCAN+rVV10": {"angles_deg": [92.2, 92.3, 92.0], "volume_per_cation_site_A3": 35.22, "density_g_per_cm3": 5.78, "by_element": {"Sr": {"coordination": 6.3, "bond_A": 2.462, "bader_charge_e": 1.6, "mean_born_charge_e": 2.62, "shift_against_O_pm_per_MV_per_cm": 1.67, "shift_against_O_pm_per_percent_of_strain": -2.2}, "Zr": {"coordination": 6.3, "bond_A": 2.148, "bader_charge_e": 2.69, "mean_born_charge_e": 5.34, "shift_against_O_pm_per_MV_per_cm": 1.82, "shift_against_O_pm_per_percent_of_strain": -1.12}, "O": {"coordination": 3.2, "bond_A": 2.152, "bader_charge_e": -1.35, "mean_born_charge_e": -2.67}}, "mean_stress_in_the_plane_GPa": 7.5, "anions'_mean_polar_shift_A": 0.227, "vacancies'_and_guest_anions'_sites": [{"what": "anion vacancy", "bonded_sites": ["Sr", "Zr", "Zr"], "nearest_dopant_A": 2.0}], "effective_polar_frequency_per_cm": 249, "ions'_part_of_the_permittivity_33": {"linear": 38.4, "between fields of ±1 MV/cm": 39.4}, "with_the_ions_clamped": {"e33_C_per_m2": 0.56, "C33_GPa": 401}, "ions'_part_of_e33_C_per_m2": {"linear": -2.1, "between strains of ±0.5%": -2.11}}}, "tetragonal (P4₂/nmc)": {"orientation": "It has its fourfold axis at about 55° to the film's normal.", "mean_static_permittivity": {"r²SCAN+rVV10": 27.8, "r²SCAN": 27.2}, "static_permittivity_normal_to_the_film": {"r²SCAN+rVV10": 26.1, "r²SCAN": 26.3}, "static_permittivity's_principal_values": {"r²SCAN+rVV10": [20.5, 26.9, 36.0], "r²SCAN": [20.6, 27.4, 33.8]}, "mean_optical_permittivity": {"r²SCAN+rVV10": 4.93, "r²SCAN": 4.89}, "gap_eV": {"r²SCAN+rVV10": 4.24, "r²SCAN": 4.24, "HSE06": 5.35}, "lattice_constants_A": {"r²SCAN+rVV10": [5.166, 5.176, 5.246], "r²SCAN": [5.174, 5.191, 5.265]}, "share_of_Hf_and_Zr_with_eight_bonds_of_those_that_vacancies_allow": {"r²SCAN+rVV10": 0.22, "r²SCAN": 0.11}, "no_value": {"PBEsol": "It distorted past our own limits for counting it as that phase. It ended 0.37 Å rms from the pure tetragonal phase, with 5 atoms over 0.7 Å from its sites, and 30% of the way to the polar phase.", "LDA": "It distorted past our own limits for counting it as that phase. It ended 0.36 Å rms from the pure tetragonal phase, with 5 atoms over 0.7 Å from its sites, and 31% of the way to the polar phase."}, "what_explains_them_in_r²SCAN+rVV10": {"angles_deg": [90.6, 93.2, 93.6], "volume_per_cation_site_A3": 34.95, "density_g_per_cm3": 5.826, "by_element": {"Sr": {"coordination": 6.5, "bond_A": 2.486, "bader_charge_e": 1.6, "mean_born_charge_e": 2.62, "shift_against_O_pm_per_MV_per_cm": 0.69}, "Zr": {"coordination": 6.4, "bond_A": 2.145, "bader_charge_e": 2.69, "mean_born_charge_e": 5.31, "shift_against_O_pm_per_MV_per_cm": 0.63}, "O": {"coordination": 3.3, "bond_A": 2.149, "bader_charge_e": -1.35, "mean_born_charge_e": -2.66}}, "mean_stress_in_the_plane_GPa": 3.9, "anions'_mean_tetragonal_shift_along_a_b_c_A": [0.03, 0.04, 0.3], "vacancies'_and_guest_anions'_sites": [{"what": "anion vacancy", "bonded_sites": ["Sr", "Zr", "Zr", "Zr"], "nearest_dopant_A": 2.2}], "effective_polar_frequency_per_cm": 277, "ions'_part_of_the_permittivity_33": {"linear": 15.9, "between fields of ±1 MV/cm": 16.0}}}, "monoclinic (P2₁/c)": {"orientation": "It has its long axis (when stress-free) at about 55° to the film's normal, its twofold axis at about 55° to the film's normal and the normal within its obtuse angle.", "mean_static_permittivity": {"r²SCAN+rVV10": 21.4, "r²SCAN": 21.9, "PBEsol": 22.3, "LDA": 20.9}, "static_permittivity_normal_to_the_film": {"r²SCAN+rVV10": 21.9, "r²SCAN": 22.4, "PBEsol": 22.7, "LDA": 21.2}, "static_permittivity's_principal_values": {"r²SCAN+rVV10": [17.8, 22.5, 23.8], "r²SCAN": [18.0, 23.0, 24.7], "PBEsol": [18.3, 23.6, 25.1], "LDA": [17.4, 22.0, 23.2]}, "mean_optical_permittivity": {"r²SCAN+rVV10": 4.94, "r²SCAN": 4.91, "PBEsol": 5.38, "LDA": 5.37}, "gap_eV": {"r²SCAN+rVV10": 4.05, "r²SCAN": 4.12, "PBEsol": 3.59, "LDA": 3.52, "HSE06": 5.14}, "lattice_constants_A": {"r²SCAN+rVV10": [5.18, 5.37, 5.011], "r²SCAN": [5.201, 5.379, 5.024], "PBEsol": [5.167, 5.362, 4.996], "LDA": [5.117, 5.328, 4.958]}, "what_explains_them_in_r²SCAN+rVV10": {"angles_deg": [91.0, 95.9, 91.2], "volume_per_cation_site_A3": 34.65, "density_g_per_cm3": 5.876, "by_element": {"Sr": {"coordination": 5.8, "bond_A": 2.421, "bader_charge_e": 1.59, "mean_born_charge_e": 2.69, "shift_against_O_pm_per_MV_per_cm": 0.85}, "Zr": {"coordination": 6.6, "bond_A": 2.142, "bader_charge_e": 2.68, "mean_born_charge_e": 5.29, "shift_against_O_pm_per_MV_per_cm": 0.65}, "O": {"coordination": 3.3, "bond_A": 2.142, "bader_charge_e": -1.34, "mean_born_charge_e": -2.64}}, "mean_stress_in_the_plane_GPa": 0.9, "vacancies'_and_guest_anions'_sites": [{"what": "anion vacancy", "bonded_sites": ["Sr", "Zr", "Zr"], "nearest_dopant_A": 2.1}], "effective_polar_frequency_per_cm": 330, "ions'_part_of_the_permittivity_33": {"linear": 17.8, "between fields of ±1 MV/cm": 17.8}}}}, "changes": {"from": "ZrO2 with Sr on 3.12% of the cation sites and compensating vacancies on 1.56% of the O sites, as a (111) film at 0% biaxial strain", "the polar phase's static permittivity normal to the film": {"r²SCAN+rVV10": 10.3, "r²SCAN": 10.9, "PBEsol": 11.3, "LDA": 11.9, "methods_agree_on_the_sign": "yes"}, "the polar phase's e33, in C/m²": {"r²SCAN+rVV10": 0.08, "r²SCAN": -0.28, "PBEsol": 0.03, "LDA": 0.33, "methods_agree_on_the_sign": "no"}, "the polar phase's d33 with its plane clamped, in pm/V": {"r²SCAN+rVV10": 12.9, "r²SCAN": 14.48, "PBEsol": 15.4, "LDA": 14.57, "methods_agree_on_the_sign": "yes"}, "the tetragonal phase's static permittivity normal to the film, with its fourfold axis at about 55° to the film's normal": {"r²SCAN+rVV10": -24.1, "r²SCAN": -25.1, "methods_agree_on_the_sign": "yes"}}, "r²SCAN+rVV10_structure_of_the_polar_phase": {"cell_A": [[10.679, -0.177, -0.218], [-0.201, 10.258, -0.218], [-0.201, -0.177, 10.3]], "fractional_positions": {"Sr": "0.0046 0.0088 0.0043", "Zr": "0.9828 0.9864 0.5026; 0.0126 0.7584 0.7514; 0.0120 0.7524 0.2417; 0.9840 0.4873 0.9937; 0.9823 0.4942 0.5040; 0.0131 0.2577 0.7411; 0.9959 0.2654 0.2624; 0.7668 0.9951 0.7531; 0.7664 0.9958 0.2546; 0.7422 0.7644 0.0028; 0.7343 0.7583 0.5033; 0.7621 0.4967 0.7512; 0.7659 0.5016 0.2484; 0.7335 0.2590 0.0029; 0.7320 0.2536 0.5028; 0.4894 0.9857 0.9995; 0.4829 0.9869 0.5016; 0.5145 0.7544 0.7473; 0.5120 0.7535 0.2478; 0.4901 0.4929 0.9998; 0.4825 0.4884 0.4977; 0.5119 0.2550 0.7468; 0.5115 0.2551 0.2492; 0.2645 0.9885 0.7552; 0.2628 0.9924 0.2551; 0.2408 0.7534 0.0005; 0.2327 0.7563 0.5009; 0.2663 0.4980 0.7458; 0.2610 0.4916 0.2457; 0.2521 0.2603 0.9885; 0.2343 0.2524 0.4980", "O": "0.8589 0.8591 0.8717; 0.8872 0.8605 0.6278; 0.8522 0.8649 0.3819; 0.8824 0.8569 0.1362; 0.9313 0.5965 0.8313; 0.8194 0.5975 0.5799; 0.9296 0.5993 0.3356; 0.8233 0.6011 0.0803; 0.8529 0.3632 0.8759; 0.8868 0.3627 0.6246; 0.8550 0.3604 0.3737; 0.8913 0.3724 0.1279; 0.9206 0.1100 0.8145; 0.8155 0.0940 0.5736; 0.9296 0.0976 0.3367; 0.8277 0.1234 0.1023; 0.6114 0.8913 0.8754; 0.6356 0.8907 0.6243; 0.6048 0.8897 0.3751; 0.6397 0.8977 0.1221; 0.6796 0.6553 0.8265; 0.5703 0.6537 0.5763; 0.6779 0.6564 0.3264; 0.5740 0.6583 0.0781; 0.6078 0.3915 0.8740; 0.6364 0.3894 0.6249; 0.6058 0.3903 0.3759; 0.6393 0.3930 0.1241; 0.6729 0.1520 0.8324; 0.5694 0.1533 0.5797; 0.6740 0.1545 0.3288; 0.5648 0.1563 0.0785; 0.3655 0.8569 0.8754; 0.3863 0.8618 0.6277; 0.3556 0.8586 0.3766; 0.3933 0.8632 0.1259; 0.4327 0.5981 0.8314; 0.3218 0.5988 0.5803; 0.4281 0.5932 0.3266; 0.3226 0.5908 0.0785; 0.3622 0.3629 0.8669; 0.3883 0.3592 0.6198; 0.3515 0.3602 0.3693; 0.3931 0.3609 0.1203; 0.4228 0.1021 0.8382; 0.3181 0.0966 0.5808; 0.4261 0.0983 0.3328; 0.2956 0.0940 0.0801; 0.1268 0.8781 0.8691; 0.1350 0.8935 0.6221; 0.1046 0.8853 0.3756; 0.1482 0.8706 0.1330; 0.1790 0.6458 0.8305; 0.0724 0.6552 0.5827; 0.1809 0.6475 0.3313; 0.0804 0.6368 0.0862; 0.1121 0.3870 0.8761; 0.1392 0.3910 0.6214; 0.1034 0.3934 0.3756; 0.1348 0.3447 0.1237; 0.1699 0.1456 0.8354; 0.0707 0.1570 0.5743; 0.1687 0.1509 0.3207"}}, "notes_on_the_results": {"doubts": ["In r²SCAN the polar cell lies 26% of the way from the pure phase to the tetragonal phase, so its piezoelectric constants can be far from an undistorted one's.", "In every method the tetragonal cell has distorted with the cell's own period, and only 11 to 22% of the Hf and Zr that could have eight bonds keep them. That can halve its permittivity."]}, "run_times": ["one phase's search with PET-MAD, and its r²SCAN+rVV10 relaxations in our DFT code, 3 runs (95 atoms): 446 to 555 s each on 4 vCPUs (AMD EPYC).", "one phase's search with PET-MAD, and its r²SCAN+rVV10 relaxations in our DFT code, 3 runs (95 atoms): 570 to 1,305 s each on 8 vCPUs (AMD EPYC, Intel Xeon).", "one phase's r²SCAN+rVV10 relaxations in our DFT code as a clamped film, with starts and steps from PET-MAD, 3 runs (95 atoms): 189 to 424 s each on 8 vCPUs (AMD EPYC, Intel Xeon).", "r²SCAN+rVV10 relaxations and responses to fields and strains, for 3 phases, in our DFT code (95 atoms): 2,339 s on 16 vCPUs (AMD EPYC 9R45).", "the phases relaxed again in r²SCAN, in our DFT code, with steps from PET-MAD (95 atoms): 224 s on 8 vCPUs (Intel Xeon).", "r²SCAN relaxations and responses to fields and strains, for 3 phases, in our DFT code (95 atoms): 2,443 s on 16 vCPUs (AMD EPYC 9755).", "the phases relaxed again in PBEsol, in our DFT code, with steps from PET-MAD (95 atoms): 127 s on 8 vCPUs (AMD EPYC).", "PBEsol relaxations and responses to fields and strains, for 3 phases, in our DFT code (95 atoms): 1,316 s on 16 vCPUs (Intel Xeon 6975P-C).", "the phases relaxed again in LDA, in our DFT code, with steps from PET-MAD (95 atoms): 418 s on 8 vCPUs (Intel Xeon).", "LDA relaxations and responses to fields and strains, for 2 phases, in our DFT code (95 atoms): 930 s on 16 vCPUs (Intel Xeon 6975P-C).", "HSE06 single points in our DFT code, with a search for lower electronic states (95 atoms): 980 s on 16 vCPUs (Intel Xeon)."]}